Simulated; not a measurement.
{"material": "amorphous Si oxynitride with 69% N", "nominal_atomic_percent": {"N": 41.26, "O": 18.54, "Si": 40.21}, "how_its_cells_were_made": "The learned potential PET-MAD-S 1.6 cooled 6 melts of about 102 atoms (starting temperature 3600 to 4400 K) at 78 to 97 K/ps, with its pressure corrected to DFT's, to 45% of their starting temperature, and then to 300 K in a few ps. VASP, in r²SCAN+rVV10 without spin, then relaxed each glass's atoms and volume at 0 K. Springs kept the hot anions from pairing. So fast a quench leaves more disorder than a real glass has, and the composition may really crystallise or unmix.", "cell": "Number 6 of 6. One cell's values scatter about the glass's.", "atoms_in_the_cell": {"N": 42, "O": 19, "Si": 41}, "structure": {"method": "A learned potential's quench, last relaxed in r²SCAN+rVV10 by our DFT code.", "cubic_cell_side_angstrom": 10.437, "positions_angstrom": {"N": [[5.83, 6.71, 0.76], [9.31, 8.22, 1.18], [5.86, 4.19, 1.53], [10.43, 0.61, 4.27], [5.98, 4.6, 6.75], [7.06, 9.32, 0.17], [4.52, 8.57, 1.51], [1.43, 5.28, 9.15], [6.82, 1.98, 4.02], [4.36, 6.25, 5.45], [9.68, 3.6, 8.58], [3.81, 5.81, 2.7], [8.05, 9.93, 5.02], [9.67, 7.57, 3.92], [7.09, 7.09, 5.34], [3.05, 4.06, 5.95], [5.2, 3.25, 9.6], [5.52, 0.17, 6.02], [3.02, 6.38, 0.19], [0.68, 3.53, 6.6], [4.55, 8.16, 4.15], [0.58, 6.53, 1.33], [0.04, 7.26, 6.59], [5.55, 0.09, 3.35], [2.67, 0.38, 3.4], [4.3, 2.7, 3.17], [4.17, 5.39, 8.22], [9.32, 6.53, 9.23], [3.78, 10.25, 8.26], [7.06, 5.04, 9.36], [8.76, 2.36, 5.7], [1.17, 9.06, 2.78], [8.45, 5.39, 1.18], [0.36, 3.95, 1.0], [2.66, 7.67, 7.9], [2.44, 2.93, 8.49], [8.57, 5.03, 6.89], [2.86, 3.76, 1.0], [1.76, 3.14, 3.65], [0.86, 1.33, 1.68], [7.13, 8.49, 2.87], [9.17, 2.83, 2.86]], "O": [[3.43, 1.42, 10.42], [1.26, 0.66, 8.97], [5.22, 8.23, 6.94], [7.66, 4.58, 4.45], [1.92, 7.02, 4.53], [2.31, 9.73, 0.41], [9.03, 0.24, 9.4], [7.97, 2.93, 0.44], [0.29, 8.87, 8.32], [1.62, 9.35, 5.79], [8.16, 8.68, 8.06], [5.9, 1.54, 1.22], [2.74, 1.58, 5.65], [8.74, 0.22, 2.06], [4.92, 8.15, 9.33], [4.61, 2.21, 7.36], [6.49, 0.47, 8.52], [9.98, 0.44, 6.95], [0.37, 5.13, 4.67]], "Si": [[9.25, 0.67, 5.51], [6.81, 5.39, 0.66], [0.08, 7.85, 2.35], [3.11, 2.6, 6.9], [3.51, 2.95, 9.89], [1.55, 5.32, 0.51], [6.51, 0.41, 4.78], [0.97, 3.85, 8.31], [0.31, 6.71, 4.94], [8.04, 9.25, 1.61], [9.11, 3.78, 1.37], [3.51, 6.78, 4.12], [5.7, 8.33, 0.27], [5.38, 8.95, 2.93], [2.73, 0.24, 9.57], [1.47, 3.99, 5.13], [9.46, 6.65, 0.53], [4.24, 4.16, 2.22], [5.67, 4.54, 8.51], [7.62, 9.9, 9.09], [8.62, 5.03, 8.63], [9.43, 3.5, 6.81], [5.18, 0.68, 7.49], [8.05, 8.24, 4.33], [1.9, 10.34, 1.88], [5.65, 1.65, 2.83], [5.42, 7.57, 5.51], [7.26, 5.37, 5.83], [9.47, 7.69, 7.99], [4.31, 5.03, 6.52], [4.18, 6.83, 1.32], [4.11, 8.6, 8.03], [2.98, 1.94, 4.03], [1.38, 10.0, 4.26], [1.41, 2.98, 1.9], [2.86, 6.21, 8.94], [9.87, 1.21, 2.7], [8.09, 3.02, 4.23], [10.32, 0.08, 8.46], [6.32, 2.89, 0.46], [1.36, 8.29, 7.01]]}}, "density": {"method": "The volume that VASP's r²SCAN+rVV10 gave after the learned potential's quench.", "known_error": "It was 4% from the measured density (root mean square) in 45 oxide glasses and dense films.", "g_per_cm3": 2.99}, "thermal_conductivity": {"method": "Calculated by the harmonic theory of Allen and Feldman, in r²SCAN+rVV10 without spin, by our plane-wave PAW DFT code. That relaxed the cell's atoms again at its volume, to 0.003 eV/Å, and found its force constants by perturbation theory, at 500 eV and Γ. They were interpolated to 4×4×4 wavevectors, with the long-ranged forces of the Born charges. A mode's diffusivity sums its couplings to the others by the heat flux, and we gave that sum's delta function a Gaussian's standard deviation of 1.8 meV, which is four spacings of the lower half of the modes. The modes have Bose–Einstein statistics, and the structure is frozen at every temperature. Anharmonicity, the long free paths of sound waves, any electrons' heat and a film's interfaces are left out.", "known_error": "It usually reads low, and it failed its check on films. For about 55 bulk oxide glasses at room temperature, it gave a median 0.8 of the measured value, and 0.65 to 1.1 for eight in ten. About a quarter of those were measured as diffusivities, which we multiplied by our own heat capacities. For 19 oxide and nitride films the median was 0.8 too, but that range was 0.5 to 1.6, and it predicted the changes between one laboratory's films no better than assuming none. In–Zn and In–Ga–Zn oxides read 0.45 to 0.75, and no oxide of Hf or Zr could be checked. Other temperatures are nearly unchecked, and the cold values can be much lower still, as Si₃N₄'s was at 100 K.", "cautions": ["Some of these results are doubtful; see the notes after them."], "at_300_k_w_per_m_k": 1.31, "along_x_y_and_z_at_300_k_w_per_m_k": [1.35, 1.17, 1.42], "by_temperature_w_per_m_k": {"100 K": 0.488, "150 K": 0.781, "200 K": 1.01, "250 K": 1.18, "300 K": 1.31, "400 K": 1.49, "500 K": 1.6, "600 K": 1.67}, "notes_on_the_results": {"cautions": ["In this cell, halving or doubling the Gaussian changes the value at 100 K by 15%."]}}, "dielectric_response": {"method": "Perturbation theory in r²SCAN+rVV10 by our DFT code, on a shifted 2×2×2 mesh, with the ions' part from the harmonic modes at Γ. One soft mode can dominate that part in a cell.", "known_error": "These weren't themselves checked against measurements. In 356 oxide cells both constants were a median 2% above those of a method in VASP, whose static constant erred by about 25% against measured oxides. That one was 1.6 to 1.8 times too high for five of nine films with much La or Zr, and only 0.4 to 0.6 of the four highest measured constants, those of Nb₂O₅, SrTa₂O₆, LaLuO₃ and a bismuth borate.", "electronic_dielectric_constant": 3.62, "static_dielectric_constant": 7.19, "mean_born_charges_e": {"N": -2.33, "O": -1.95, "Si": 3.29}}, "run_times": ["r²SCAN+rVV10 relaxation, perturbation theory with a field and Allen–Feldman sums in our DFT code (102 atoms): 329 s on 16 vCPUs (AMD EPYC)."]}